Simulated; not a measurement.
{"formula": "Ir3Si", "space_group": "I4/mcm", "property": "surface energy and work function", "of": {"face": "(1 0 1)", "termination": "Ir, with IrSi at 0.29 Å beneath it as cut"}, "method": {"name": "r²SCAN on a slab", "program": "dft", "known_error": "In our r²SCAN tests, work functions were 0.2 eV too low on average and up to 0.7 (37 faces of 16 crystals), and five elements' mean surface energies within 21% of measurement; compounds' are untested."}, "notes": ["The surface stress is rough: in our test on one face of a metal, it went from 0.8 to 1.9 N/m with the mesh and the thickness.", "The cut breaks 28.0 Ir–Ir (2.71 to 2.77 Å) and 16.0 Ir–Si (2.42 to 2.62 Å) bonds per nm², for the two new faces together.", "The slab is bare and stoichiometric. A learned potential (PET-OMat) chose its cut and starting positions, from which r²SCAN relaxed it. A reconstruction may have been missed, and no other thickness was tried.", "The values leave out spin–orbit coupling."], "structure": {"cell": {"a": 5.244, "c": 7.978}, "sites": [["Ir", "4a", 0, 0, 0.25], ["Ir", "8h", 0.184, 0.684, 0], ["Si", "4b", 0, 0.5, 0.25]], "relaxed_in": "r²SCAN", "starting_structure": "a calculated one from the Materials Project", "slab": {"atoms": 24, "thickness_A": 13.1, "surface_cell": {"a": 5.24, "b": 5.45, "gamma": 118.8}}}, "values": {"surface_energy_J_per_m2": 2.46, "work_function_eV": 5.09, "tensile_surface_stress_averaged_over_directions_N_per_m": 4.1, "outer_atoms_move_out_from_slab_middle_A": {"Ir": -0.14}}, "ground_state": {"method": "r²SCAN", "program": "dft", "energy_above_hull_meV_per_atom": 29, "magnetic_order": "none"}, "run_times": {"this_property": ["The learned potential PET-OMat, first guess at the structure, which DFT may not use (8 atoms): 7 s on 4 vCPUs (Intel Xeon).", "The learned potential PET-OMat, screening and relaxations of candidate slabs, 3 runs (at most 112 atoms): from 30 s (1 face) to 6.5 min (12 faces) on 16 vCPUs (AMD EPYC), summing to 7.5 min.", "r²SCAN relaxation in a fixed cell, 4 runs (24 atoms, 49 k-points, cell with vacuum): from 44 s to 5.2 min (both of those: 5 steps) on 16 vCPUs, summing to 11 min.", "r²SCAN single point, 4 runs (24 atoms, cell with vacuum): from 21 s (121 k-points) to 1.8 min (110 k-points) on 16 vCPUs, summing to 3.4 min.", "r²SCAN single point, 3 runs (8 atoms): from 29 s (1,800 k-points) to 48 s (1,650 k-points) on 4 vCPUs (AMD EPYC), summing to 1.9 min.", "Together these used 5.9 vCPU-hours.", "These runs were for 4 cuts of its faces together."]}}